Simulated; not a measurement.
{"formula": "Zr4ON3F5", "space_group": "P2_1/c", "property": "orbital make-up of the electronic states", "method": {"name": "r²SCAN, with Löwdin's projections of the states", "program": "our DFT code", "known_error": "In our tests on 61 crystals, our DFT code and VASP agreed within 0.05 eV on a centre and 1 point on a share nine times in ten, but another choice of orbitals often changes a share by 10 to 60% of itself, and typically moves a centre by 0.1 eV, or by 0.3 for an early metal's d and 0.7 for a metal's p."}, "notes": ["Our DFT code projects the states on free atoms' orbitals, made orthogonal by Löwdin's method, and our own script averages over energy, so counts and shares are approximate.", "A shell's centre is the mean energy of the middle 80% of its filled states, over all its element's atoms, and its marks are the means around their 10% and 90% points. Its count includes its share of the bonds, so a formally empty shell has one too.", "What a shell has below the lowest energy that is counted, as in the 2s bands of N, O and F, is left out, so its count can be short.", "Energies are from the valence-band top, and states are counted down to −12 eV. A shell may have gaps between its marks, so its centre is a mean and needn't be a level. Weight in a distant band can pull a mark far out, and the centre too.", "The shares of the highest filled and the lowest empty state are means over any states that are degenerate with them. Those within 0.3 eV can differ, since a flatter band nearby can outweigh that state.", "The rest of the states lies in shells that aren't named, such as most elements' outer s, or in no orbital, as between the atoms. Most metals' empty p shells aren't projected on, so their neighbours' counts and shares take in part of that weight.", "The remaining notes are on the crystal's structure and ground state.", "The gap in r²SCAN is typically 20 to 30% too narrow, by our tests."], "values": {"filled_shells": {"Zr 4d": {"electrons_per_atom": 1.8, "centre_eV": -3.73, "lower_mark_eV": -6.5, "upper_mark_eV": -1.4}, "O 2p": {"electrons_per_atom": 4.9, "centre_eV": -4.0, "lower_mark_eV": -5.5, "upper_mark_eV": -2.0}, "N 2p": {"electrons_per_atom": 4.1, "centre_eV": -2.11, "lower_mark_eV": -4.0, "upper_mark_eV": -0.6}, "F 2p": {"electrons_per_atom": 5.6, "centre_eV": -5.35, "lower_mark_eV": -6.7, "upper_mark_eV": -3.6}}, "shares_within_0.3_eV_of_the_valence_band_top_percent": {"N 2p": 81, "Zr 4d": 11, "F 2p": 3, "O 2p": 1, "the rest": 4}, "shares_within_0.3_eV_of_the_conduction_band_bottom_percent": {"Zr 4d": 92, "N 2p": 3, "O 2p": 2, "F 2p": 2, "the rest": 2}, "shares_of_the_highest_filled_state_percent": {"N 2p": 82, "Zr 4d": 10, "F 2p": 4, "O 2p": 1, "the rest": 3}, "shares_of_the_lowest_empty_state_percent": {"Zr 4d": 94, "N 2p": 2, "F 2p": 1, "O 2p": 1, "the rest": 1}}, "structure": {"cell": {"a": 5.148, "b": 5.37, "c": 21.549, "beta": 90.31}, "sites": [["Zr", "4e", 0.1867, 0.2099, 0.1279], ["Zr", "4e", 0.1903, 0.7338, 0.75], ["Zr", "4e", 0.1982, 0.733, 0.5007], ["Zr", "4e", 0.1989, 0.2169, 0.3717], ["O", "4e", 0.0154, 0.0372, 0.5601], ["N", "4e", 0.0295, 0.0373, 0.938], ["N", "4e", 0.0408, 0.0049, 0.6856], ["N", "4e", 0.0435, 0.0056, 0.8123], ["F", "4e", 0.424, 0.1216, 0.2515], ["F", "4e", 0.4313, 0.6277, 0.6514], ["F", "4e", 0.4355, 0.6388, 0.8506], ["F", "4e", 0.452, 0.1182, 0.0477], ["F", "4e", 0.4755, 0.1215, 0.4488]], "relaxed_in": "r²SCAN", "starting_structure": "a calculated one from the Materials Project"}, "ground_state": {"method": "r²SCAN", "program": "our DFT code", "energy_above_hull_meV_per_atom": 0, "magnetic_order": "none"}, "run_times": {"this_property": ["Our DFT code, r²SCAN single point with density of states (52 atoms, 75 k-points, 363-point k-mesh for the density of states): 2.8 min on 16 vCPUs (AMD EPYC)."]}}